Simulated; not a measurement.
{"material": "amorphous SiO₂/largely crystalline HfO₂ with an oxide layer of 75% W and 25% Ce", "family": "dipole layers between amorphous silica and largely crystalline hafnia", "design": {"dopant": "W", "codopant": "Ce", "share": 25}, "added_cations_1e14_per_cm2": {"Ce": 1.81, "W": 5.44}, "method": "Learned potentials made this structure. NEP89 quenched the two films, and PET-MAD relaxed them, and then, with every mass set to 25 u, melted the middle of the stack at 5000 K, held it at 3200 K for 4.5 ps, cooled it to 1400 K in 9 ps and then to 100 K, and relaxed it. r²SCAN at 500 eV (PAW, Γ point, dipole correction) then relaxed it for up to 12 steps, towards 0.12 eV/Å. Atoms tagged 0 stayed where the potentials put them, and those tagged 2 moved as one body. The undoped stacks' and crystalline oxides' values were calculated beforehand in the DFT code, with the same PAW files. A threshold shift is the vacuum step of a blank, which is the same stack with a layer of HfO₂, less this stack's.", "check_against_measurements": "This method missed its check: for six elements, differences between mean shifts were 0.32 V off, where 0.25 was allowed and predicting no change gives 0.44. That supports a large change's direction, and not its size. The other quantities are unchecked. No measured shift was compared for Ce. No measured shift was compared for W.", "limits": "There is no silicon channel, gate metal or fixed charge, and the layer was put at the interface by hand. The potentials have no explicit long-range electrostatics. PET-MAD's energies favour large dipoles more than r²SCAN's do, so it probably exaggerates differences between layers. The slab's free faces can set its gap. The melt's height is fixed by an assumed volume for each oxide, which the added thickness mostly repeats.", "note": "This is one small glass. Its step scatters from glass to glass by 0.6 to 1.2 V, depending on the layer, so only the mean of many is a prediction. A state's shares are as the DFT code divides it among the atoms, and another division would give other shares.", "zero_of_the_shifts": "The blank only adds HfO₂ to HfO₂, which should shift nothing, yet its vacuum step lies 0.26 ± 0.05 V from that of the stack with no layer, for an unknown cause. So the zero of these shifts is unsure by about that much, and those from the blank were mostly more negative than the measured ones.", "threshold_shift_of_all_cells_V": {"mean": -0.38, "standard_error": 0.066, "cells": 123, "mean_from_the_stack_with_no_layer": -0.108}, "r2SCAN": {"vacuum_step_hafnia_less_silica_eV": -0.323, "slab_gap_eV": 0.379, "highest_filled_state_shares": {"O": 0.94, "Si": 0.0, "Hf": 0.06, "W": 0.0, "Ce": 0.0}, "lowest_empty_state_shares": {"O": 0.03, "Si": 0.0, "Hf": 0.0, "W": 0.0, "Ce": 0.96}, "threshold_shift_V": -0.768, "largest_force_left_eV_per_angstrom": 0.105, "dopants": {"Ce": {"effective_coordination_number": 4.72, "oxygen_bond_angstrom": 2.219, "share_of_its_oxygens_on_Si": 0.44, "share_of_its_oxygens_on_Hf": 0.0}, "W": {"effective_coordination_number": 4.49, "oxygen_bond_angstrom": 1.823, "share_of_its_oxygens_on_Si": 0.21, "share_of_its_oxygens_on_Hf": 0.55}}, "Si_O_Si_bridges": 42, "oxygens_on_one_Si": 12, "O_O_bonds": 0}, "structure_from_the_learned_potentials": {"cell_angstrom": [10.5, 10.5, 31.0], "elements": "O O O Si O O Si Si O O O O O O Si O O Si Si O O O Si O O Si Si Si Si O O O Si Si O O O O O O O O O Si O Si O O O O O O Si Si Si O Si O Si O Si O O Si O Si Si O O O O O O O Hf Hf O O O Hf O O O Hf O Hf Hf O O O O Hf O Hf O O Hf O Hf O Hf O O Hf O Hf O O O O O O Hf O O O O Hf Hf Hf O O O O O Hf O Hf O O O Hf Hf Hf O O Hf O Hf O O O O O O O O O O O W O W O W W O W Ce O O O W O O O O O O O O Ce O O", "tags": "010101000100110001111001111100000010100001110011001100111000000011110011212111122111122221111111211112222122122221112211222111121211211221221121111111111111111111111111111111", "positions_angstrom": [[1.491, 1.993, 9.032], [3.991, 1.916, 10.038], [9.067, 2.102, 5.526], [4.132, 7.731, 13.892], [9.126, 8.83, 7.684], [2.14, 4.502, 13.196], [10.117, 4.784, 8.408], [3.852, 3.66, 6.695], [1.049, 8.034, 7.751], [4.581, 8.346, 10.535], [8.272, 7.332, 5.684], [5.706, 0.946, 8.253], [7.487, 1.995, 10.217], [0.524, 10.1, 8.948], [5.2, 6.271, 7.31], [8.322, 10.027, 5.489], [3.523, 3.583, 8.255], [1.067, 0.717, 9.926], [2.085, 3.164, 12.317], [0.778, 2.31, 12.783], [7.271, 7.644, 11.148], [2.605, 4.09, 5.783], [10.39, 8.672, 8.686], [2.295, 0.234, 10.909], [10.468, 5.234, 9.94], [7.629, 2.487, 11.823], [8.513, 4.825, 13.578], [10.219, 1.135, 12.389], [1.323, 4.971, 6.157], [8.034, 4.657, 5.88], [4.728, 7.453, 6.304], [4.507, 6.543, 8.757], [7.152, 0.854, 9.004], [3.943, 8.838, 6.6], [2.245, 7.064, 9.936], [4.949, 4.838, 6.605], [2.203, 3.714, 10.755], [9.481, 3.463, 7.704], [6.614, 1.457, 5.807], [8.233, 0.871, 7.785], [0.058, 4.29, 5.418], [6.96, 9.96, 9.873], [10.393, 10.125, 12.936], [3.638, 7.744, 9.373], [1.112, 4.947, 7.786], [1.286, 8.006, 6.138], [10.266, 1.108, 10.772], [4.954, 0.125, 11.748], [4.82, 10.1, 6.173], [6.773, 6.34, 7.571], [5.375, 8.426, 13.142], [10.236, 7.835, 10.082], [9.26, 3.594, 6.087], [5.319, 1.043, 6.663], [2.807, 2.865, 9.482], [3.223, 6.901, 12.804], [3.697, 1.023, 11.359], [9.29, 6.03, 7.768], [9.034, 8.709, 6.059], [0.013, 8.662, 5.41], [8.076, 6.075, 6.687], [2.578, 8.879, 5.749], [1.52, 6.485, 5.66], [8.101, 0.973, 6.162], [3.316, 2.142, 12.489], [1.891, 6.091, 13.221], [0.776, 6.581, 10.443], [0.758, 6.538, 12.078], [3.565, 8.89, 8.179], [4.25, 2.17, 6.267], [9.764, 8.42, 15.065], [6.29, 2.222, 12.673], [6.854, 5.334, 24.884], [4.258, 2.846, 18.934], [4.142, 5.571, 24.984], [2.68, 8.842, 21.058], [7.109, 4.23, 21.665], [3.179, 9.307, 22.932], [0.958, 6.669, 17.372], [4.258, 1.669, 25.023], [8.166, 0.22, 25.026], [2.452, 4.761, 19.092], [9.836, 1.598, 19.129], [8.053, 8.784, 21.108], [10.347, 5.197, 19.591], [6.923, 7.262, 24.197], [1.36, 3.527, 23.414], [5.22, 7.284, 25.417], [10.44, 3.452, 25.003], [6.345, 6.862, 17.693], [3.078, 8.769, 14.662], [2.524, 3.327, 17.676], [2.037, 1.636, 19.221], [0.652, 0.065, 19.327], [8.236, 1.432, 22.73], [1.34, 6.51, 14.691], [9.516, 9.042, 24.819], [0.48, 3.487, 17.412], [5.999, 3.793, 19.791], [6.793, 7.819, 19.883], [8.431, 1.385, 20.72], [7.982, 8.02, 25.59], [8.269, 6.144, 23.053], [9.132, 5.071, 24.577], [5.649, 1.918, 23.59], [8.93, 5.193, 21.273], [2.672, 2.078, 23.942], [4.852, 5.358, 23.169], [9.338, 10.015, 20.287], [2.288, 4.984, 24.421], [2.936, 10.461, 25.183], [8.441, 8.975, 23.108], [6.344, 3.84, 23.435], [5.202, 10.145, 16.357], [1.439, 8.597, 19.423], [1.866, 7.018, 21.581], [10.215, 6.731, 25.063], [4.131, 8.898, 24.653], [9.383, 3.522, 18.698], [0.342, 5.086, 16.08], [4.589, 3.619, 25.498], [5.45, 10.479, 25.143], [7.977, 3.258, 24.482], [4.338, 8.531, 19.988], [9.109, 7.128, 20.411], [1.413, 6.372, 19.357], [2.392, 4.706, 16.275], [9.343, 1.763, 24.36], [9.365, 3.275, 20.844], [0.164, 0.314, 24.971], [9.054, 5.421, 17.134], [8.234, 6.701, 18.474], [6.786, 0.078, 23.518], [2.679, 7.264, 16.238], [8.079, 0.114, 15.547], [2.835, 7.312, 24.879], [1.645, 0.182, 23.45], [0.087, 10.325, 17.229], [1.252, 6.789, 23.672], [5.756, 8.733, 23.25], [0.328, 1.796, 22.951], [10.499, 5.098, 22.87], [0.794, 8.758, 23.786], [6.936, 10.438, 21.321], [7.412, 9.748, 12.589], [7.277, 4.576, 14.683], [4.005, 0.525, 14.252], [2.598, 9.199, 16.959], [7.261, 2.312, 19.431], [9.852, 4.466, 14.415], [6.935, 3.578, 16.204], [1.323, 10.348, 21.341], [9.243, 9.543, 16.333], [3.727, 0.647, 21.095], [6.186, 8.987, 11.335], [3.537, 10.43, 15.938], [4.349, 6.767, 15.18], [5.143, 7.158, 19.061], [6.103, 0.574, 14.009], [8.495, 8.561, 17.623], [2.98, 1.516, 16.608], [3.626, 6.945, 18.034], [3.372, 2.26, 20.552], [8.538, 6.422, 13.262], [8.347, 2.813, 16.926], [8.152, 4.023, 12.172], [8.714, 1.62, 12.699], [5.039, 5.684, 20.005], [7.784, 4.942, 19.415], [5.987, 4.222, 17.545], [4.876, 3.068, 21.319], [9.21, 8.3, 12.748], [5.964, 2.27, 15.583], [2.204, 3.222, 21.548]]}, "structure_after_r2SCAN": {"cell_angstrom": [10.5, 10.5, 31.0], "elements": "O O O Si O O Si Si O O O O O O Si O O Si Si O O O Si O O Si Si Si Si O O O Si Si O O O O O O O O O Si O Si O O O O O O Si Si Si O Si O Si O Si O O Si O Si Si O O O O O O O Hf Hf O O O Hf O O O Hf O Hf Hf O O O O Hf O Hf O O Hf O Hf O Hf O O Hf O Hf O O O O O O Hf O O O O Hf Hf Hf O O O O O Hf O Hf O O O Hf Hf Hf O O Hf O Hf O O O O O O O O O O O W O W O W W O W Ce O O O W O O O O O O O O Ce O O", "tags": "010101000100110001111001111100000010100001110011001100111000000011110011212111122111122221111111211112222122122221112211222111121211211221221121111111111111111111111111111111", "positions_angstrom": [[1.491, 1.993, 9.032], [3.971, 1.908, 10.044], [9.067, 2.102, 5.526], [4.035, 7.701, 13.833], [9.126, 8.83, 7.684], [2.065, 4.512, 13.175], [10.117, 4.784, 8.408], [3.852, 3.66, 6.695], [1.049, 8.034, 7.751], [4.507, 8.364, 10.527], [8.272, 7.332, 5.684], [5.706, 0.946, 8.253], [7.449, 2.034, 10.156], [0.525, 10.09, 8.968], [5.2, 6.271, 7.31], [8.322, 10.027, 5.489], [3.523, 3.583, 8.255], [1.037, 0.735, 9.928], [2.044, 3.181, 12.296], [0.724, 2.332, 12.73], [7.172, 7.618, 11.044], [2.605, 4.09, 5.783], [10.39, 8.672, 8.686], [2.242, 0.256, 10.932], [10.446, 5.214, 9.939], [7.538, 2.529, 11.75], [8.34, 4.877, 13.454], [10.134, 1.198, 12.327], [1.323, 4.971, 6.157], [8.034, 4.657, 5.88], [4.728, 7.453, 6.304], [4.507, 6.543, 8.757], [7.152, 0.854, 9.004], [3.943, 8.838, 6.6], [2.21, 7.048, 9.908], [4.949, 4.838, 6.605], [2.199, 3.73, 10.738], [9.481, 3.463, 7.704], [6.614, 1.457, 5.807], [8.233, 0.871, 7.785], [0.058, 4.29, 5.418], [6.947, 9.97, 9.884], [10.287, 10.176, 12.863], [3.604, 7.729, 9.356], [1.112, 4.947, 7.786], [1.286, 8.006, 6.138], [10.201, 1.155, 10.71], [4.909, 0.116, 11.731], [4.82, 10.1, 6.173], [6.773, 6.34, 7.571], [5.307, 8.381, 13.097], [10.2, 7.825, 10.064], [9.26, 3.594, 6.087], [5.319, 1.043, 6.663], [2.804, 2.868, 9.48], [3.125, 6.9, 12.727], [3.655, 1.033, 11.371], [9.29, 6.03, 7.768], [9.034, 8.709, 6.059], [0.013, 8.662, 5.41], [8.076, 6.075, 6.687], [2.578, 8.879, 5.749], [1.52, 6.485, 5.66], [8.101, 0.973, 6.162], [3.275, 2.161, 12.488], [1.799, 6.094, 13.175], [0.742, 6.57, 10.417], [0.672, 6.541, 12.037], [3.565, 8.89, 8.179], [4.25, 2.17, 6.267], [9.566, 8.419, 14.916], [6.203, 2.225, 12.584], [6.514, 5.233, 24.698], [3.995, 2.78, 18.759], [3.802, 5.47, 24.798], [2.389, 8.771, 20.873], [6.81, 4.138, 21.479], [2.837, 9.202, 22.752], [0.735, 6.648, 17.23], [3.919, 1.568, 24.837], [7.826, 0.119, 24.84], [2.169, 4.672, 18.96], [9.544, 1.516, 18.934], [7.809, 8.713, 20.93], [10.088, 5.089, 19.434], [6.584, 7.161, 24.011], [1.02, 3.426, 23.228], [4.88, 7.183, 25.23], [10.1, 3.351, 24.817], [6.049, 6.887, 17.522], [2.984, 8.749, 14.577], [2.273, 3.282, 17.526], [1.758, 1.606, 19.04], [0.398, 0.025, 19.194], [7.881, 1.343, 22.545], [1.176, 6.534, 14.596], [9.176, 8.941, 24.633], [0.221, 3.444, 17.227], [5.724, 3.729, 19.615], [6.541, 7.742, 19.729], [8.125, 1.302, 20.538], [7.643, 7.919, 25.404], [7.929, 6.043, 22.866], [8.792, 4.97, 24.391], [5.309, 1.817, 23.404], [8.625, 5.109, 21.091], [2.333, 1.977, 23.755], [4.512, 5.258, 22.983], [9.087, 9.949, 20.127], [1.948, 4.883, 24.234], [2.597, 10.36, 24.997], [8.101, 8.874, 22.922], [6.004, 3.739, 23.249], [5.06, 10.202, 16.354], [1.167, 8.56, 19.238], [1.556, 6.94, 21.368], [9.875, 6.63, 24.877], [3.792, 8.797, 24.467], [9.122, 3.438, 18.543], [0.12, 5.081, 15.98], [4.249, 3.518, 25.312], [5.11, 10.378, 24.957], [7.637, 3.158, 24.296], [4.084, 8.477, 19.863], [8.857, 7.048, 20.198], [1.135, 6.289, 19.239], [2.182, 4.704, 16.162], [9.004, 1.662, 24.174], [9.07, 3.19, 20.665], [-0.176, 0.213, 24.784], [8.798, 5.44, 16.938], [7.934, 6.656, 18.299], [6.446, -0.022, 23.331], [2.512, 7.196, 16.162], [7.89, 0.132, 15.47], [2.495, 7.211, 24.693], [1.306, 0.081, 23.264], [-0.075, 10.307, 17.034], [0.912, 6.688, 23.486], [5.417, 8.632, 23.064], [-0.022, 1.694, 22.758], [10.173, 5.008, 22.683], [0.454, 8.657, 23.6], [6.657, 10.327, 21.1], [7.359, 9.706, 12.573], [7.07, 4.668, 14.508], [3.924, 0.446, 14.156], [2.484, 9.148, 16.875], [6.989, 2.256, 19.238], [9.67, 4.484, 14.265], [6.68, 3.669, 16.033], [1.039, 10.294, 21.159], [9.056, 9.531, 16.215], [3.426, 0.599, 20.944], [6.117, 8.964, 11.314], [3.402, 10.38, 15.859], [4.2, 6.704, 15.098], [4.888, 7.111, 18.941], [5.985, 0.602, 13.968], [8.3, 8.542, 17.484], [2.75, 1.464, 16.414], [3.346, 6.835, 17.962], [3.084, 2.211, 20.389], [8.421, 6.476, 13.139], [8.065, 2.852, 16.729], [8.01, 4.084, 12.041], [8.635, 1.686, 12.637], [4.821, 5.63, 19.881], [7.524, 4.879, 19.219], [5.708, 4.259, 17.375], [4.581, 3.022, 21.143], [9.157, 8.327, 12.681], [5.714, 2.358, 15.385], [1.888, 3.139, 21.375]]}, "run_times": ["melt and quench of 2 cells with the learned potential PET-MAD, 64 runs (174 atoms): 2,205 to 5,605 s each on 4 vCPUs (AMD EPYC, Intel Xeon).", "r²SCAN relaxation, 128 runs (174 atoms): 479 to 16,549 s each on 16 vCPUs (AMD EPYC, Intel Xeon).", "HSE06 single point, 4 runs (174 atoms): 662 to 1,140 s each on 16 vCPUs (AMD EPYC, Intel Xeon)."]}